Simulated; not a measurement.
{"formula": "Cs3TbF6", "space_group": "Fm-3m", "property": "Seebeck coefficient against doping and temperature", "of": {"carriers": "holes"}, "method": {"name": "Boltzmann equation at a constant relaxation time, on r²SCAN's bands with spin–orbit coupling", "program": "VASP 6.6.1 and BoltzTraP2 26.3.1", "known_error": "In our only tests with gaps over 1 eV in r²SCAN, on three oxides and TiCoSb, whose gaps reach 2.2 eV, it fell short of all 14 measured coefficients, typically by a third."}, "notes": ["The bands are VASP's, with its own PAW files, since our DFT code can't give spin–orbit coupling with the PAW files that we made to hold 4f in the core. So their gap without the coupling can differ from the ground state's.", "BoltzTraP2 interpolated the bands from 77 k-points that symmetry leaves distinct, and misses further points near the edges by about 2 meV.", "Each mass is that of one parabolic band with as many holes and the same conductivity or Seebeck coefficient.", "While one sign of carrier conducts, the coefficient depends on how the relaxation time changes with energy, and not on its length. The second set of values has scattering in proportion to the density of states, which in doped crystals missed measurements by more, nearly always falling short, and sometimes had the wrong sign.", "Doping only moves the Fermi level in the static crystal's bands, which is crude at 10²¹ per cm³. Phonon drag and polarons are left out, and whether the crystal can be so doped or so heated isn't calculated.", "The remaining notes are on the crystal's structure and ground state.", "A real form can lie above another if it is made at high pressure or temperature. DFT can also misrank two forms, as r²SCAN puts rutile above anatase, and hcp Co above bcc.", "Tb is calculated as trivalent, with its 4f electrons held in the core, so their moment and levels are left out. Its PAW file is pslibrary's, regenerated with an added f projector that was set by agreement with VASP.", "Tb's filled 4f level can really lie above the anions' bands, and narrow the gap greatly.", "The gap in r²SCAN is usually too narrow, unless a real 4f level lies inside it."], "caution": "Some of these results are doubtful; see the notes after them.", "values": {"net_doping_per_cm3": [1e+18, 1e+19, 1e+20, 1e+21], "seebeck_coefficient_microvolt_per_K": {"300 K": [730, 532, 335, 156], "600 K": [814, 615, 417, 223], "900 K": [843, 645, 447, 248]}, "seebeck_coefficient_with_scattering_by_density_of_states_microvolt_per_K": {"300 K": [683, 485, 289, 115], "600 K": [792, 594, 397, 212], "900 K": [837, 638, 440, 246]}, "conductivity_over_relaxation_time_1e18_per_ohm_m_s": {"300 K": [0.017, 0.17, 1.7, 16], "600 K": [0.015, 0.15, 1.5, 14], "900 K": [0.013, 0.13, 1.3, 13]}, "fermi_level_below_the_valence_band_top_eV": {"300 K": [-0.16, -0.1, -0.04, 0.04], "600 K": [-0.37, -0.26, -0.13, 0.0], "900 K": [-0.6, -0.43, -0.25, -0.06]}, "conductivity_mass_in_electron_masses": {"300 K": [1.6, 1.6, 1.6, 1.8], "600 K": [1.9, 1.9, 1.9, 2.0], "900 K": [2.1, 2.1, 2.1, 2.2]}, "seebeck_mass_in_electron_masses": {"300 K": [6.2, 6.2, 6.2, 6.5], "600 K": [6.0, 6.0, 6.0, 5.9], "900 K": [5.0, 5.0, 5.0, 4.8]}, "highest_power_factor_over_relaxation_time_1e10_W_per_m_K2_s": {"300 K": 38, "600 K": 71, "900 K": 79}, "doping_at_that_power_factor_per_cm3": {"300 K": 1e+21, "600 K": 1e+21, "900 K": 1e+21}, "seebeck_coefficient_at_that_power_factor_microvolt_per_K": {"300 K": 156, "600 K": 223, "900 K": 248}, "gap_of_these_bands_eV": 6.43}, "structure": {"cell": {"a": 9.96}, "sites": [["Cs", "4a", 0, 0, 0], ["Cs", "8c", 0.25, 0.25, 0.25], ["Tb", "4b", 0.5, 0.5, 0.5], ["F", "24e", 0.2812, 0, 0]], "relaxed_in": "r²SCAN", "starting_structure": "a calculated one from the Materials Project"}, "ground_state": {"method": "r²SCAN", "program": "our DFT code", "energy_above_hull_meV_per_atom": 38, "magnetic_order_without_4f_moments": "none"}, "notes_on_the_results": {"notes": ["The bands have a gap of 6.43 eV, against a gap of 6.56 eV without spin–orbit coupling. The 4f electrons of Tb are held in the core. That leaves out their moments, which would scatter the carriers, and their levels, which may lie in the gap and trap them.", "Within 0.3 eV of their top, the valence bands have maxima at X (3 valleys), at Γ (one valley, 0.02 eV lower) and at X (3 valleys, 0.25 eV lower). Valleys with a barrier of under 15 meV between them count as one.", "The highest power factor is sought among the dopings of 10¹⁷ to 10²¹ per cm³ that give the coefficient the carriers' own sign, and leave the Fermi level within 0.5 eV of the gap. At 300, 600 and 900 K it is still rising at one of those limits.", "The remaining notes are on the crystal's structure and ground state.", "The crystal lies 38 meV per atom above another structure of this formula, one from OQMD in space group P2_1/c."]}, "run_times": {"this_property": ["VASP, r²SCAN single point, 2 runs (10 atoms): 59 s (3×3×3 k-mesh, light settings) and 2.4 min (5×5×5 k-mesh) on 4 vCPUs (AMD EPYC).", "VASP, r²SCAN single point with band energies (10 atoms, 4×4×4 k-mesh, bands at 26 k-points): 3.7 min on 4 vCPUs (AMD EPYC).", "VASP, r²SCAN+SOC single point with band energies, 3 runs (10 atoms, 4×4×4 k-mesh): from 5.4 min (bands at 16 k-points) to 11 min (bands at 82 k-points) on 16 vCPUs, summing to 23 min.", "BoltzTraP2, band interpolation and Boltzmann transport (10 atoms, 15 bands, 77 irreducible k-points): 8 s on 4 vCPUs (AMD EPYC).", "BoltzTraP2, band interpolation and search for valleys (10 atoms, 15 bands, 77 irreducible k-points): 3 s on 4 vCPUs (AMD EPYC).", "Together these used 6.7 vCPU-hours."]}}